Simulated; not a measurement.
{"formula": "C13H11N7O3", "space_group": "P2/c", "property": "effective masses", "method": {"name": "r²SCAN+rVV10 without spin–orbit coupling or phonons, as the bare bands' conductivity masses, averaged over each edge's carriers at 300 K", "program": "The DFT code and BoltzTraP2 26.3.1"}, "notes": ["A carrier's mass is the harmonic mean over directions.", "The distance to the next band is the least at one k-point, among the states within 0.1 eV of the edge.", "A density-of-states mass gives the effective density of states at 300 K, and can lie under the conductivity mass where a band isn't parabolic.", "Values are capped at 50 mₑ. A heavier mass is only rough, and the interpolation's noise can make it far too light.", "Coordinates of k are in the reciprocal axes of the conventional cell."], "caution": "The crystal's structure or ground state is in some doubt; see the notes after the results.", "values": {"electron_mass_mₑ": 8.9, "electron_masses_by_direction_mₑ": {"along a": 3.4, "along b": 27, "normal to the ab plane": "over 50"}, "electron_density_of_states_mass_mₑ": 7.8, "effective_density_of_conduction_states_at_300_K_per_cm3": 5.4e+20, "conduction_bottom_at": "zone-boundary point k = (0.5, 0.5, −1)", "distance_to_the_next_conduction_band_eV": 0.0, "hole_mass_mₑ": "over 50", "hole_masses_by_direction_mₑ": {"along b": 26, "along a": "over 50", "normal to the ab plane": "over 50"}, "hole_density_of_states_mass_mₑ": 21, "effective_density_of_valence_states_at_300_K_per_cm3": 2.4e+21, "valence_top_at": "near k = (0.3, 0.5, −0.3)", "distance_to_the_next_valence_band_eV": 0.0}, "structure": {"cell": {"a": 4.511, "b": 6.756, "c": 22.581, "beta": 104.15}, "sites": [["C", "2e", 0, 0.2607, 0.25], ["C", "4g", 0.1426, 0.4276, 0.7108], ["C", "4g", 0.2004, 0.123, 0.4528], ["C", "4g", 0.2668, 0.0199, 0.9134], ["C", "4g", 0.2999, 0.3167, 0.449], ["C", "4g", 0.4349, 0.0374, 0.3725], ["C", "4g", 0.4662, 0.3599, 0.4065], ["H", "2e", 0, 0.8182, 0.25], ["H", "4g", 0.1857, 0.1703, 0.9143], ["H", "4g", 0.2442, 0.4299, 0.4785], ["H", "4g", 0.2522, 0.2966, 0.1839], ["H", "4g", 0.4515, 0.5084, 0.0988], ["H", "4g", 0.4965, 0.0687, 0.8416], ["O", "2e", 0, 0.08, 0.25], ["O", "4g", 0.2644, 0.3384, 0.6761], ["N", "2e", 0, 0.6667, 0.25], ["N", "4g", 0.0354, 0.0888, 0.4976], ["N", "4g", 0.1394, 0.3692, 0.2132], ["N", "4g", 0.4667, 0.2232, 0.131]], "relaxed_in": "r²SCAN+rVV10", "starting_structure": "a measured one from the Crystallography Open Database"}, "ground_state": {"method": "r²SCAN+rVV10", "program": "dft", "energy_above_hull_meV_per_atom": 212, "magnetic_order": "none"}, "notes_on_the_results": {"notes": ["Electrons, whose edge lies at the zone-boundary point k = (0.5, 0.5, −1): 3.36 mₑ along a, 27.0 along b and 960 normal to the ab plane, with a harmonic mean of 8.93. Their density-of-states mass, with all bands and valleys, is 7.76 mₑ. At the edge's own wavevector, the next band lies 0.01 eV higher. Among the states within 0.1 eV of the edge, that vertical distance falls to zero.", "Holes, whose edge lies at a point near k = (0.3, 0.5, −0.3): 26.1 mₑ along b, 59 along a and 7200 normal to the ab plane, with a harmonic mean of 54. Their density-of-states mass, with all bands and valleys, is 20.8 mₑ. Two bands meet at the edge, to within 5 meV.", "The remaining notes are on the crystal's structure and ground state.", "Its volume ends 8% smaller than in the measured structure from which it began. The calculation leaves out thermal and zero-point expansion.", "In our tests on crystals of molecules, so narrow a gap in r²SCAN+rVV10 was typically 25 to 40% narrower than HSE06's, which may itself be too narrow."], "on_the_method": {"known_error": "We have no test on crystals of molecules or on bands as narrow as its electrons' and holes', whose masses depend strongly on the functional, and whose real carriers often hop as small polarons."}}, "run_times": {"this_property": ["r²SCAN+rVV10 single point with band energies, 5 runs (68 atoms, 18 k-points): from 10 s (bands at 27 k-points) to 2.1 min (bands at 320 k-points) on 16 vCPUs, summing to 4.5 min.", "BoltzTraP2, band interpolation and Boltzmann transport (68 atoms, 6 bands, 90 irreducible k-points): 2 s on 4 vCPUs (Intel Xeon).", "Together these used 72 vCPU-minutes."]}}